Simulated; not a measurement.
{"formula": "CsK5O2I2", "space_group": "Cmmm", "property": "band gap", "method": {"name": "HSE06, without phonons or spin–orbit coupling, but for the values that name the coupling", "program": "dft", "known_error": "In our tests on 150 semiconductors to which it gave 1 to 4 eV, HSE06 missed the measured gap by 0.3 eV on average, and was up to about 1 eV too narrow in ionic ones."}, "notes": ["The change that spin–orbit coupling makes to the gap is from HSE06 made self-consistent with it."], "structure": {"cell": {"a": 10.596, "b": 10.985, "c": 5.285}, "sites": [["Cs", "2a", 0, 0, 0], ["K", "2b", 0.5, 0, 0], ["K", "4e", 0.25, 0.25, 0], ["K", "4j", 0, 0.2586, 0.5], ["O", "4i", 0, 0.2607, 0], ["I", "4h", 0.2604, 0, 0.5]], "relaxed_in": "r²SCAN+rVV10", "starting_structure": "a calculated one, made by putting other elements into a structure from the Materials Project or the Crystallography Open Database and relaxing it with the learned potential PET-OMat"}, "values": {"band_gap_eV": 2.05, "gap_type": "direct", "valence_top_at": "Γ", "conduction_bottom_at": "Γ", "least_direct_gap_eV": 2.05, "band_gap_with_spin_orbit_eV": 2.05, "least_direct_gap_with_spin_orbit_eV": 2.05}, "ground_state": {"method": "r²SCAN+rVV10", "program": "dft", "energy_above_hull_meV_per_atom": 25, "band_gap_eV": 1.25, "band_gap_with_spin_orbit_eV": 1.25, "magnetic_order": "none"}, "run_times": {"this_property": ["HSE06 single point with band energies (10 atoms, 54 k-points, bands at 4 k-points): 21 s on 16 vCPUs (Intel Xeon).", "HSE06 single point (10 atoms, 16 k-points): 11 s on 16 vCPUs (Intel Xeon).", "HSE06+SOC single point (10 atoms, 16 k-points): 53 s on 16 vCPUs (Intel Xeon).", "Together these used 23 vCPU-minutes."]}}